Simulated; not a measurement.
{"formula": "TlNiInF6", "space_group": "P312", "property": "relaxed structure and formation energy", "method": {"name": "r²SCAN+U (U = 2.4 eV on Ni)", "program": "our DFT code", "known_error": "On oxides and halides with a U in our tests, it missed measured formation enthalpies by 0.03 eV per atom and volumes by 1% on average. Its competing phases and elements may have used any of our builds. Put on one zero, their energies agreed within 0.13 meV per atom in nine of ten, but about one magnetic run in fifty ended in another state."}, "notes": ["A learned potential took the relaxation's first steps, and DFT finished it. No distortion of lower symmetry was looked for, except any that an order of spins or orbitals brings, so the crystal may be unstable against one.", "The values with spin–orbit coupling rest on a further run, with no atom moved and the spins started along c. All the others leave it out. In our tests on six compounds, our DFT code and VASP differed by 0.01 eV per atom on average in the coupling's effect on the formation energy.", "The hull is built from a list of measured and predicted phases of these elements, in the same method. Most of those were relaxed by a learned potential and then loosely by DFT, which in a few left the potential's cell as it was.", "The energies of the metals with a U, and of O₂, F₂ and Cl₂, each have a shift that is fitted to measured formation enthalpies.", "In our tests on fluorides of Cr and Co, the method favoured the metal's higher valence by about 0.2 eV per metal atom, which bears on the energy above the hull.", "The formation energy is relative to hcp Tl, Ni's fitted energy, tetragonal In and F₂'s fitted energy.", "Our list of phases has no other structure of this formula, so none was compared.", "In our tests on five chlorides and bromides, the gap in r²SCAN with a U was up to 1.5 eV too narrow. We have tested no fluoride, whose gap may be several eV too narrow.", "r²SCAN+U can choose the wrong magnetic order, or give one to a crystal that really has none."], "caution": "Some of these results are doubtful; see the notes after them.", "values": {"formation_energy_eV_per_atom": -2.449, "energy_above_hull_meV_per_atom": 33, "band_gap_eV": 4.22, "gap_is_direct": false, "least_direct_gap_eV": 4.65, "density_g_per_cm3": 5.24, "volume_Å3_per_atom": 17.32, "magnetic_order": "ferromagnetic", "kind_of_order_is_decided_in_this_method": false, "net_moment_μB_per_formula_unit": 2.0, "formation_energy_with_spin_orbit_eV_per_atom": -2.425, "band_gap_with_spin_orbit_eV": 4.16, "dimensions_of_bonding": 3, "is_polar": false, "nearest_neighbours_Å": {"Ni–F": 2.02, "In–F": 2.09, "Tl–F": 2.79}, "neighbours": {"Tl": "6 F at 2.79 Å [TlF₆ octahedron, angles 80 to 102°]", "Ni": "6 F at 2.02 Å [NiF₆ octahedron, angles 81 to 95°]", "In": "6 F at 2.09 Å [InF₆ octahedron, angles 78 to 95°]", "F": "1 Ni at 2.02 Å, 1 In at 2.09 Å (Ni–F–In 101°) and 1 Tl at 2.79 Å"}, "shortest_distances_of_other_pairs_Å": {"Ni–In": 3.17}, "lowest_mixture_of_other_formulas": [{"formula": "TlInF4", "space_group": "C2/c", "share_of_atoms": 0.667, "formation_energy_eV_per_atom": -2.569, "structure_is_by_analogy": true}, {"formula": "NiF2", "space_group": "P4_2/mnm", "share_of_atoms": 0.333, "formation_energy_eV_per_atom": -2.309, "structure_is_from": "the Materials Project"}], "energy_above_that_mixture_meV_per_atom": 33}, "structure": {"cell": {"a": 5.483, "c": 5.988}, "sites": [["Tl", "1a", 0, 0, 0], ["Ni", "1d", "1/3", "2/3", 0.5], ["In", "1f", "2/3", "1/3", 0.5], ["F", "6l", 0.0097, 0.3803, 0.6863]], "relaxed_in": "r²SCAN+U (U = 2.4 eV on Ni)", "before_relaxation": {"source": "a calculated one from the Alexandria database", "space_group": "P312", "cell": {"a": 5.578, "c": 5.987}, "sites": [["Tl", "1a", 0, 0, 0], ["Ni", "1d", "1/3", "2/3", 0.5], ["In", "1f", "2/3", "1/3", 0.5], ["F", "6l", 0.0101, 0.3827, 0.6884]]}}, "notes_on_the_results": {"notes": ["Another state ties with parallel spins, which are shown by convention.", "The lowest orders that were compared lie within 1 meV per magnetic atom of each other, so in this method the crystal would order only below about 10 K, if at all, unless other pairs of spins couple more strongly.", "Through its 6 F, Tl shares corners with 6 Ni and 6 In. Through its 6 F, Ni shares edges with 3 In, and corners with 6 Tl. Through its 6 F, In shares edges with 3 Ni, and corners with 6 Tl.", "The magnetic order is undecided, since the lowest states are too close to rank with confidence.", "The gap depends on the order: in r²SCAN+U and on the same k-points, another state, with opposed spins and no net moment, has a gap that is 0.13 eV wider.", "Occupations of the d shells' natural orbitals, out of 1 for each spin, with U = 2.4 eV on Ni: Ni, majority 1.00 × 5 and minority 1.00 × 3, 0.10 × 2.", "The band gap is indirect, from a point near k = (0.66, −0.33, 0.24) to A. Both edges of the gap belong to the majority spin. The least direct gap within one spin lies at A. Here k is in the reciprocal axes of the conventional cell."]}, "run_times": {"relaxation_and_ground_state": ["The learned potential PET-OMat, first guess at the structure, which DFT may not use (9 atoms): 10 s on 4 vCPUs (Intel Xeon).", "Our DFT code, r²SCAN+U single point, 6 runs: from 10 s (9 atoms, 81 k-points, light settings) to 19 s (9 atoms, 100 k-points, spin-polarised, light settings) on 4 vCPUs (Intel Xeon), summing to 92 s.", "Our DFT code, r²SCAN+U single point, 2 runs (18 atoms, 48 k-points, spin-polarised, light settings): 10 to 13 s each on 16 vCPUs (Intel Xeon).", "Our DFT code, r²SCAN+U relaxation (9 atoms, 4×4×4 k-mesh, spin-polarised, 6 steps): 25 s on 4 vCPUs (Intel Xeon).", "Our DFT code, r²SCAN+U relaxation, 3 runs (spin-polarised, 2 steps): from 17 s (9 atoms, 384 k-points) to 54 s (18 atoms, 192 k-points) on 16 vCPUs (Intel Xeon), summing to 89 s.", "Our DFT code, r²SCAN+U single point with band energies, 3 runs (9 atoms, 384 k-points, spin-polarised): from 10 s (bands at 27 k-points) to 14 s (bands at 33 k-points) on 16 vCPUs (Intel Xeon), summing to 38 s.", "Our DFT code, r²SCAN+U single point with band energies (9 atoms, 4×4×4 k-mesh, bands at 15 k-points, spin-polarised): 18 s on 4 vCPUs (Intel Xeon).", "Our DFT code, r²SCAN+U+SOC single point with band energies (9 atoms, 4×4×4 k-mesh, bands at 15 k-points): 30 s on 4 vCPUs (Intel Xeon).", "Together these used 52 vCPU-minutes."]}}